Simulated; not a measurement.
{"formula": "MnFeSe2", "space_group": "P-4m2", "property": "electric field gradients and quadrupole couplings", "method": {"name": "r²SCAN+rVV10", "program": "dft", "known_error": "In our tests on 74 crystals, none a known magnet or with a U, 83 quadrupole couplings lay typically 10% from the measured ones, but small ones can be far off, and in four salts with nearly degenerate d orbitals Fe's Mössbauer splittings were mostly 1.6 to 3 times too large."}, "notes": ["The gradients are for atoms at rest. Vzz is the tensor's principal value of largest size. A coupling is the size of eQVzz/h, for the isotope's tabulated quadrupole moment Q (Stone, IAEA, INDC(NDS)-0833, 2021).", "The remaining notes are on the crystal's structure and ground state.", "r²SCAN's large moments can open a gap in a chalcogenide or pnictide of Fe, Co or Ni that is really a metal, as FeSe is, though a real gap may also be over twice as wide.", "r²SCAN+rVV10 can choose the wrong magnetic order, or give one to a crystal that really has none."], "caution": "Some of these results are doubtful; see the notes after them.", "values": {"sites": {"Mn": {"Vzz_1e21_V_per_m2": 3.79, "asymmetry": 0.11, "Vzz_axis": "at 79° to its shortest bond (to Se)", "isotope": "55Mn", "quadrupole_coupling_size_MHz": 30.2, "highest_NQR_line_MHz": 9.05}, "Fe": {"Vzz_1e21_V_per_m2": 10.8, "asymmetry": 0.48}, "Se": {"Vzz_1e21_V_per_m2": -6.64, "asymmetry": 0.95}}}, "structure": {"cell": {"a": 3.998, "c": 5.512}, "sites": [["Mn", "1a", 0, 0, 0], ["Fe", "1b", 0.5, 0.5, 0], ["Se", "2g", 0, 0.5, 0.2641]], "relaxed_in": "r²SCAN+rVV10", "starting_structure": "a calculated one from the Alexandria database"}, "ground_state": {"method": "r²SCAN+rVV10", "program": "dft", "energy_above_hull_meV_per_atom": 87, "magnetic_order": "antiferromagnetic"}, "notes_on_the_results": {"notes": ["Among the atoms of Mn, Vzz lies along 2 different directions.", "By Löwdin's projections, Mn's d orbitals hold 5.57 electrons, and dxy + dx²−y² − (dxz + dyz)/2 − dz² is +0.12, with z along the axis of Vzz. These counts move charge from anions to cations, so they compare only between sites with like neighbours, and to about 0.03 electron. A positive imbalance makes Vzz more positive, but uneven p orbitals, which aren't counted, often outweigh it.", "The gradients are those of the magnetic state, whose order, uneven filling of the orbitals or slight distortion can give a site a gradient or an asymmetry that the structure's symmetry forbids. Where it makes a site's atoms differ, the largest is given. Vzz runs from −6.64 to +3.99 at Se. An NQR line leaves out the hyperfine field of that order, which would split it.", "Where the asymmetry is near 1, Vzz's sign and axis say little.", "The remaining notes are on the crystal's structure and ground state.", "The crystal's relaxation moved far from the starting structure.", "In its magnetic order, a distortion strains the crystal by up to 1.7% and shifts atoms by up to 0.07 Å, which is averaged out in the structure that is given."]}, "run_times": {"this_property": ["r²SCAN+rVV10 single point with electric field gradients (16 atoms, 120 k-points, spin-polarised): 53 s on 16 vCPUs (AMD EPYC).", "r²SCAN+rVV10 single point (16 atoms, 120 k-points, spin-polarised): 51 s on 16 vCPUs (AMD EPYC).", "Together these used 28 vCPU-minutes."]}}